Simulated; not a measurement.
{"formula": "SrCa3Ti4O12", "space_group": "Pm", "property": "dielectric response", "method": {"name": "r²SCAN perturbation theory, at 0 K", "program": "dft", "known_error": "In our tests against measurements, in r²SCAN, electronic permittivities over 5, in transition metals' compounds, were typically 16% too high (12 crystals)."}, "notes": ["The indices and the reflectance, at normal incidence, hold well below the gap and above the vibrations, and the polarisability is by Clausius and Mossotti's relation. A single permittivity is a mean over directions, and the single index and the reflectance follow from the mean electronic permittivity. The principal indices are listed lowest first, and the birefringence is their spread.", "Tensors have x along a and y in the plane of a and b, and a Born tensor is that of the atom at its site's listed position, with a row for each direction of the field. An element's sites are numbered in the structure's order.", "The listed frequencies are harmonic, at Γ and transverse, with each degenerate set given once. Stability away from Γ wasn't calculated.", "The remaining notes are on the crystal's structure and ground state.", "The gap in r²SCAN is typically 20 to 30% too narrow, by our tests."], "caution": "Some of these results are doubtful; see the notes after them.", "values": {"static_permittivity": null, "electronic_permittivity": 5.58, "ionic_permittivity": null, "refractive_index": 2.36, "principal_refractive_indices": [2.351, 2.368, 2.369], "birefringence": 0.018, "reflectance_below_the_gap": 0.164, "electronic_polarisability_Å3_per_formula_unit": 32.8, "static_permittivity_tensor": null, "electronic_permittivity_tensor": [[5.53, 0, 0], [0, 5.61, 0], [0, 0, 5.61]], "born_charges_e": [{"site": "Sr", "mean": 2.46, "tensor": [[2.54, 0, -0.14], [0, 2.46, 0], [-0.11, 0, 2.39]]}, {"site": "Ca1", "mean": 2.46, "tensor": [[2.45, 0, 0.18], [0, 2.44, 0], [0.16, 0, 2.5]]}, {"site": "Ca2", "mean": 2.44, "tensor": [[2.54, 0, 0.14], [0, 2.38, 0], [0.18, 0, 2.39]]}, {"site": "Ca3", "mean": 2.43, "tensor": [[2.41, 0, -0.09], [0, 2.42, 0], [-0.13, 0, 2.47]]}, {"site": "Ti1", "mean": 6.81, "tensor": [[6.64, 0.66, -0.46], [-0.54, 6.92, 0.26], [0.42, -0.01, 6.85]]}, {"site": "Ti2", "mean": 6.8, "tensor": [[6.71, -0.64, 0.48], [0.63, 6.86, 0.03], [-0.4, 0.13, 6.81]]}, {"site": "O1", "mean": -3.13, "tensor": [[-2.09, 0, 0.07], [0, -5.42, 0], [-0.08, 0, -1.88]]}, {"site": "O2", "mean": -3.08, "tensor": [[-1.99, 0, 0.01], [0, -5.37, 0], [0.12, 0, -1.88]]}, {"site": "O3", "mean": -3.12, "tensor": [[-2.06, 0, -0.07], [0, -5.44, 0], [0.1, 0, -1.85]]}, {"site": "O4", "mean": -3.1, "tensor": [[-1.95, 0, 0.01], [0, -5.49, 0], [-0.12, 0, -1.86]]}, {"site": "O5", "mean": -3.09, "tensor": [[-3.64, -0.05, -1.72], [0.01, -1.97, 0.06], [-1.78, 0, -3.66]]}, {"site": "O6", "mean": -3.07, "tensor": [[-3.52, -0.01, 1.61], [0.03, -1.95, 0.07], [1.71, 0.09, -3.75]]}, {"site": "O7", "mean": -3.07, "tensor": [[-3.61, 0.01, 1.69], [-0.02, -1.94, 0.06], [1.72, 0.02, -3.66]]}, {"site": "O8", "mean": -3.05, "tensor": [[-3.51, 0.07, -1.66], [0.02, -1.9, 0.08], [-1.72, 0.09, -3.74]]}], "infrared_active_frequencies_cm-1": [17, 39, 94, 107, 120, 121, 126, 129, 139, 152, 163, 169, 170, 177, 179, 187, 192, 200, 207, 214, 227, 233, 240, 261, 268, 271, 286, 302, 310, 325, 331, 344, 351, 360, 370, 404, 419, 433, 442, 453, 456, 461, 471, 486, 486, 491, 496, 513, 521, 524, 527, 538, 551, 561, 748, 786, 819], "permittivity_that_each_adds": null, "other_optical_frequencies_cm-1": [], "highest_polar_longitudinal_frequency_cm-1": 820}, "structure": {"cell": {"a": 5.421, "b": 7.679, "c": 5.462, "beta": 89.87}, "sites": [["Sr", "1a", -0.0031, 0, -0.0026], ["Ca", "1a", 0.4854, 0, 0.5129], ["Ca", "1b", 0.497, 0.5, 0.4457], ["Ca", "1b", 0.9851, 0.5, 0.9358], ["Ti", "2c", 0.4865, 0.252, 0.9775], ["Ti", "2c", 0.9892, 0.2535, 0.4719], ["O", "1a", 0.5466, 0, 0.9554], ["O", "1a", 0.926, 0, 0.4778], ["O", "1b", 0.0665, 0.5, 0.4864], ["O", "1b", 0.4225, 0.5, 0.0045], ["O", "2c", 0.2179, 0.2267, 0.7586], ["O", "2c", 0.2865, 0.2126, 0.267], ["O", "2c", 0.7154, 0.291, 0.6954], ["O", "2c", 0.7848, 0.2871, 0.1919]], "relaxed_in": "r²SCAN", "starting_structure": "a calculated one from the Materials Project"}, "ground_state": {"method": "r²SCAN", "program": "dft", "energy_above_hull_meV_per_atom": 11, "magnetic_order": "none"}, "notes_on_the_results": {"notes": ["The static permittivity is too unsure to count as a result. A polar vibration, at 17 cm⁻¹, is too near zero to tell whether the crystal would distort, since for such a vibration a real frequency under 52 cm⁻¹ can't be told from an imaginary one. As calculated, the static permittivity would be 1451 along b, and from 128 to 7747 in the plane of a and c, with a mean of 3109. The polar vibrations' mean frequency, weighted by what each adds and taken over inverse squares, is only roughly 18 cm⁻¹.", "The lowest optical vibration's kinetic energy is 49% O and 44% Ti, and the highest one's 100% O.", "The stiffness against its softest strain is too small, or too uncertain, to tell whether the structure is mechanically stable."]}, "run_times": {"this_property": ["r²SCAN DFPT Γ-point phonons, permittivity and Born charges with their ground state (20 atoms, 72 k-points, further k-points of its own for the field's response): 9.6 min on 4 vCPUs (Intel Xeon Platinum 8488C).", "r²SCAN DFPT Γ-point phonons with their ground state (20 atoms, 240 k-points): 3.6 min on 16 vCPUs (AMD EPYC).", "Together these used 97 vCPU-minutes."]}}